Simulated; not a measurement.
{"formula": "Cu4O(SeO3)3", "space_group": "P-1", "property": "refractive index and optical absorption", "method": {"name": "r²SCAN by independent particles, moved to HSE06's gap, without excitons, local fields, phonons or spin–orbit coupling", "program": "dft", "known_error": "We have no test on magnets, and in our tests on 54 other crystals with direct gaps over 1.2 eV, it missed the refractive index measured below the gap by 3% on average."}, "notes": ["The onsets share the error of HSE06's gap. In our tests on nine magnetic oxides of copper, HSE06's gap was always wider than the measured one, by 1.4 eV on average.", "The remaining notes are on the crystal's structure and ground state.", "r²SCAN can choose the wrong magnetic order, or give one to a crystal that really has none."], "caution": "Some of these results are doubtful; see the notes after them.", "structure": {"cell": {"a": 8.012, "b": 8.182, "c": 8.357, "alpha": 77.81, "beta": 65.6, "gamma": 81.49}, "sites": [["Cu", "2i", 0.0162, 0.3718, 0.1737], ["Cu", "2i", 0.1067, 0.1622, 0.4807], ["Cu", "2i", 0.1799, 0.5493, 0.3901], ["Cu", "2i", 0.4119, 0.4441, 0.7324], ["Se", "2i", 0.1025, 0.2081, 0.8315], ["Se", "2i", 0.3362, 0.8125, 0.5294], ["Se", "2i", 0.4464, 0.2808, 0.1175], ["O", "2i", 0.0171, 0.6424, 0.0421], ["O", "2i", 0.0298, 0.3853, 0.3956], ["O", "2i", 0.0379, 0.7926, 0.2741], ["O", "2i", 0.1296, 0.9215, 0.5729], ["O", "2i", 0.2602, 0.6542, 0.7115], ["O", "2i", 0.2774, 0.3191, 0.6622], ["O", "2i", 0.2842, 0.3321, 0.0296], ["O", "2i", 0.3497, 0.1322, 0.2927], ["O", "2i", 0.3576, 0.7063, 0.3631], ["O", "2i", 0.4111, 0.4577, 0.2181]], "relaxed_in": "r²SCAN", "starting_structure": "a calculated one from the Materials Project"}, "values": {"refractive_index_at_long_wavelengths": 1.93, "electronic_permittivity": 3.72, "refractive_index_at_589_nm": 2.0, "refractive_index_at_589_nm_by_polarisation": {"at 49° from b": 1.96, "at 28° from a": 1.99, "at 31° from c": 2.05}, "birefringence_at_long_wavelengths": 0.075, "birefringence_at_589_nm": 0.087, "abbe_number": 15, "onset_of_direct_absorption_at_1_per_μm_eV": 3.29, "onset_above_band_gap_eV": 0.06, "onset_of_direct_absorption_at_10_per_μm_eV": 3.47, "direct_absorption_at_589_nm_per_μm": 0, "efficiency_of_an_ideal_solar_cell_0.5_μm_thick_by_direct_absorption_percent": 2.2}, "ground_state": {"method": "r²SCAN", "program": "dft", "energy_above_hull_meV_per_atom": 0, "magnetic_order": "antiferromagnetic"}, "notes_on_the_results": {"notes": ["Every transition is moved up by 2.20 eV, which makes the least direct gap 3.28 eV, as in HSE06. The band gap in HSE06 is 3.23 eV, and without phonons nothing is absorbed between the two.", "The transition across r²SCAN's least direct gap is forbidden or nearly so: its Kane energy 2|p|²/m is under 0.01 eV. No transition at that point up to 3.0 eV higher has a mean Kane energy of 1 eV.", "Some polarisation reaches 1 per μm at 3.28 eV, and at 3.42 eV all of them do, a spread of 0.15 eV. The first polarisation lies at 26° from b and the last at 26° from c, 78° apart.", "Up to 10 eV, the mean ε₂, smoothed, has peaks of 2.1 at 4.0 eV, 1.8 at 5.0 eV, 3.0 at 7.9 eV and 3.2 at 9.6 eV.", "The shift exceeds the gap that it corrects, so the strength of the absorption near the edge is uncertain. Where that absorption is strong, the index is uncertain too, even at long wavelengths. In a magnet one shift for all transitions is crude, and those within an ion's own shell, which colour many such crystals, are missing.", "The remaining notes are on the crystal's structure and ground state.", "Without a U, the gap in r²SCAN of a compound with moments on an open d shell can be several times too narrow."]}, "run_times": {"this_property": ["HSE06 single point with band energies (68 atoms, 4 k-points, bands at 2 k-points, spin-polarised): 2.0 min on 32 vCPUs (AMD EPYC).", "r²SCAN single point with independent-particle optics (68 atoms, 48 k-points, 205 empty bands, spin-polarised): 2.0 h on 32 vCPUs (AMD EPYC).", "r²SCAN single point with independent-particle optics (68 atoms, 48 k-points, 1 k-point for the optics, 87 empty bands, spin-polarised): 23 min on 16 vCPUs (Intel Xeon).", "Together these used 71 vCPU-hours."]}}